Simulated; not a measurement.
{"formula": "Rb2CuCrS4", "space_group": "Fddd", "property": "Bader charges", "method": {"name": "r²SCAN+rVV10, with Bader's analysis of the density", "program": "our DFT code", "known_error": "In our tests on over 100 crystals, our DFT code's and VASP's mean charges of an element differed by 0.01 e in the median, and by about 0.3 e at most, in perchlorates, where our DFT code's match a calculation with all the electrons."}, "notes": ["A Bader charge is not an oxidation state: in a salt it's usually smaller, and in an alloy it also counts how the atoms share the space.", "Our own script averages the atoms' charges, and gives any maximum of the density on a bond between two like atoms of a non-metal or metalloid to those atoms.", "Electrons between the atoms, as in an electride, count as an atom's unless the density has a maximum there.", "The remaining notes are on the crystal's structure and ground state.", "Without a U, r²SCAN+rVV10 can turn an insulating sulfide or selenide with moments into a metal, as r²SCAN did GaV₄S₈ in our tests, though most such metals had no gap in HSE06 either.", "r²SCAN+rVV10 can give a metal moments that are too large, or that the real one lacks, and can choose the wrong order."], "caution": "The crystal's structure or ground state is in some doubt; see the notes after the results.", "values": {"mean_charges_e": {"Rb": 0.83, "Cu": 0.55, "Cr": 1.32, "S": -0.88}, "mean_basin_volumes_Å3": {"Rb": 27.3, "Cu": 13.2, "Cr": 9.9, "S": 31.7}}, "structure": {"origin_choice": 2, "cell": {"a": 5.429, "b": 13.077, "c": 23.046}, "sites": [["Rb", "16g", 0.125, 0.125, 0.4463], ["Cu", "8a", 0.125, 0.125, 0.125], ["Cr", "8b", 0.125, 0.125, 0.625], ["S", "32h", 0.1064, 0.2803, 0.928]], "relaxed_in": "r²SCAN+rVV10", "starting_structure": "a calculated one, made by putting other elements into a structure from the Materials Project or the Crystallography Open Database and relaxing it with the learned potential PET-OMat"}, "ground_state": {"method": "r²SCAN+rVV10", "program": "our DFT code", "energy_above_hull_meV_per_atom": 19, "magnetic_order": "ferromagnetic", "kind_of_order_is_decided_in_this_method": false}, "notes_on_the_results": {"notes": ["The remaining notes are on the crystal's structure and ground state.", "The magnetic order is undecided, since the lowest states are too close to rank with confidence."]}, "run_times": {"this_property": ["Our DFT code, r²SCAN+rVV10 single point with Bader charges (16 atoms, 320 k-points, spin-polarised): 2.7 min on 16 vCPUs (Intel Xeon)."]}}